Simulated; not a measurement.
{"formula": "Sr3OsO6", "space_group": "P-1", "property": "surface energy and work function", "of": {"face": "(0 0 1)", "terminations": ["half a plane of O, with Sr at 0.45 Å beneath it as cut", "half a plane of O, with Sr at 0.91 Å beneath it as cut"]}, "method": {"name": "r²SCAN on a slab", "program": "dft", "known_error": "In our r²SCAN tests on four faces of Fe and Ni, work functions were 0.25 to 1.0 eV too low, and Fe's mean surface energy matched measurement; other magnets' are untested."}, "notes": ["The slab was started in the crystal's magnetic order, and no other was tried at the face.", "The surface stress is rough: in our test on one face of a metal, it went from 0.8 to 1.9 N/m with the mesh and the thickness.", "The moments are sizes, for each element's outermost atoms, however deep those lie. Each is within a sphere whose radius is about 0.4 of its atom's shortest bond, so a change in that bond at the face changes the value by that alone.", "The cut leaves half of one plane on each side, and a face that ends in a whole plane can have very different values.", "The slab's two sides differ, so its energy and stress are their means, and any pair of numbers is in the order of the terminations.", "The slab is bare and stoichiometric. A learned potential (PET-OMat) chose its cut and starting positions, from which r²SCAN relaxed it, with its middle held. A reconstruction may have been missed, and no other thickness was tried.", "The values leave out spin–orbit coupling.", "The remaining notes are on the crystal's structure and ground state.", "Without a U, r²SCAN can turn an insulating oxide or halide with moments into a metal.", "The magnetic orders were compared without spin–orbit coupling, which is strong on Os, and can change which is lowest.", "r²SCAN can give a metal moments that are too large, or that the real one lacks, and can choose the wrong order."], "caution": "Some of these results are doubtful; see the notes after them.", "structure": {"cell": {"a": 5.825, "b": 5.846, "c": 5.914, "alpha": 90.05, "beta": 118.63, "gamma": 119.01}, "sites": [["Sr", "1a", 0, 0, 0], ["Sr", "2i", 0.4953, 0.2598, 0.7248], ["Os", "1g", 0, 0.5, 0.5], ["O", "2i", 0.0238, 0.7999, 0.362], ["O", "2i", 0.0687, 0.6798, 0.816], ["O", "2i", 0.4542, 0.6741, 0.6787]], "relaxed_in": "r²SCAN", "starting_structure": "a calculated one from the Open Quantum Materials Database", "slab": {"atoms": 60, "thickness_A": 14.8, "surface_cell": {"a": 5.85, "b": 10.19, "gamma": 91.1}}}, "values": {"mean_surface_energy_J_per_m2": 0.97, "work_function_eV": [3.08, 2.14], "mean_tensile_surface_stress_averaged_over_directions_N_per_m": 0.6, "outer_atoms_move_out_from_slab_middle_A": [{"O": -0.31}, {"O": -0.4}], "moment_within_spheres_of_topmost_atoms_μB": [{"Os": 0.72}, {"Os": 0.86}], "their_moment_within_spheres_in_the_crystal_μB": [{"Os": 0.86}, {"Os": 0.86}]}, "ground_state": {"method": "r²SCAN", "program": "dft", "energy_above_hull_meV_per_atom": 30, "magnetic_order": "antiferromagnetic"}, "notes_on_the_results": {"notes": ["Those differ slightly, which adds to the error of any difference between the runs, and can by itself fail a check.", "Relaxing moves O atoms by up to 1.3 Å, so the values are of a face that has rearranged, and may no longer end as it was cut.", "The cut breaks 15.1 Sr–O (2.38 to 2.79 Å) and 1.7 Os–O (1.91 Å) bonds per nm², besides 10.1 Sr–O (3.33 to 3.49 Å) contacts, for the two new faces together.", "The remaining notes are on the crystal's structure and ground state.", "The crystal lies 30 meV per atom above another structure of this formula, one built by analogy with a form of Sr₃TeO₆, in space group P-1 too but with its atoms arranged differently.", "Spin–orbit coupling takes the ground state's density of states at the Fermi level from 0.20 to 0.01 per eV per atom."]}, "run_times": {"this_property": ["The learned potential PET-OMat, first guess at the structure, which DFT may not use (20 atoms): 12 s on 4 vCPUs (AMD EPYC).", "The learned potential PET-OMat, screening and relaxations of candidate slabs, 3 runs (at most 96 atoms): from 2.0 min (1 face) to 9.6 min (12 faces) on 16 vCPUs (AMD EPYC), summing to 14 min.", "r²SCAN relaxation in a fixed cell, 5 runs (spin-polarised, cell with vacuum): from 5.7 min (40 atoms, 49 k-points, 7 steps) to 9.0 min (80 atoms, 25 k-points, 9 steps) on 16 vCPUs (AMD EPYC), summing to 34 min.", "r²SCAN single point, 9 runs (spin-polarised): from 82 s (20 atoms, 840 k-points) to 9.8 min (80 atoms, 49 k-points, cell with vacuum) on 16 vCPUs (AMD EPYC), summing to 46 min.", "r²SCAN relaxation in a fixed cell, 2 runs (60 atoms, 28 k-points, spin-polarised, cell with vacuum): 55 min (7 steps) and 98 min (12 steps) on 16 vCPUs (AMD EPYC).", "r²SCAN single point, 2 runs (60 atoms, 60 k-points, spin-polarised, cell with vacuum): 52 to 55 min each on 16 vCPUs (AMD EPYC).", "Together these used 94 vCPU-hours.", "These runs were for 7 cuts of its faces together."]}}